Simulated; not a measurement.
{"formula": "RuP4", "space_group": "P-1", "property": "Seebeck coefficient against doping and temperature", "of": {"carriers": "electrons"}, "method": {"name": "Boltzmann equation at a constant relaxation time, on r²SCAN's bands with spin–orbit coupling", "program": "The DFT code and BoltzTraP2 26.3.1"}, "notes": ["BoltzTraP2 interpolated the bands from 628 k-points that symmetry leaves distinct, and misses further points near the edges by about 2 meV.", "Each mass is that of one parabolic band with as many electrons and the same conductivity or Seebeck coefficient.", "The values without an axis are for grains of all orientations side by side. In so low a symmetry the axes are the conductivity's principal ones, which are found anew at each doping and temperature.", "While one sign of carrier conducts, the coefficient depends on how the relaxation time changes with energy, and not on its length. The second set of values has scattering in proportion to the density of states, which in doped crystals missed measurements by more, nearly always falling short, and sometimes had the wrong sign.", "Doping only moves the Fermi level in the static crystal's bands, which is crude at 10²¹ per cm³. Phonon drag and polarons are left out, and whether the crystal can be so doped or so heated isn't calculated.", "The remaining notes are on the crystal's structure and ground state.", "The gap in r²SCAN is typically 20 to 30% too narrow, by our tests."], "caution": "Some of these results are doubtful; see the notes after them.", "structure": {"cell": {"a": 4.732, "b": 7.17, "c": 7.548, "alpha": 111.1, "beta": 90.37, "gamma": 100.52}, "sites": [["Ru", "1a", 0, 0, 0], ["Ru", "2i", 0.0587, 0.6265, 0.3291], ["P", "2i", 0.1787, 0.1616, 0.7849], ["P", "2i", 0.2059, 0.7042, 0.8759], ["P", "2i", 0.273, 0.4272, 0.4508], ["P", "2i", 0.3409, 0.914, 0.5625], ["P", "2i", 0.3912, 0.1691, 0.2316], ["P", "2i", 0.4016, 0.6317, 0.0993]], "relaxed_in": "r²SCAN", "starting_structure": "a measured one from the Crystallography Open Database"}, "values": {"net_doping_per_cm3": [1e+18, 1e+19, 1e+20, 1e+21], "seebeck_coefficient_microvolt_per_K": {"300 K": [-485, -293, -144, -66], "600 K": [-635, -439, -256, -115], "900 K": [-703, -517, -324, -154]}, "seebeck_coefficient_with_scattering_by_density_of_states_microvolt_per_K": {"300 K": [-407, -214, -49, -1], "600 K": [-517, -320, -135, -19], "900 K": [-591, -398, -206, -55]}, "seebeck_coefficient_by_axis_microvolt_per_K": {"best conducting": {"300 K": [-487, -294, -144, -75], "600 K": [-640, -444, -261, -121], "900 K": [-711, -521, -328, -155]}, "second": {"300 K": [-484, -292, -143, -59], "600 K": [-632, -435, -252, -109], "900 K": [-704, -513, -320, -151]}, "third": {"300 K": [-484, -292, -143, -54], "600 K": [-629, -433, -250, -111], "900 K": [-685, -514, -321, -154]}}, "conductivity_over_relaxation_time_1e18_per_ohm_m_s": {"300 K": [0.052, 0.51, 4.6, 29], "600 K": [0.037, 0.37, 3.5, 25], "900 K": [0.028, 0.27, 2.6, 21]}, "conductivity_over_relaxation_time_by_axis_1e18_per_ohm_m_s": {"best conducting": {"300 K": [0.072, 0.71, 6.4, 43], "600 K": [0.053, 0.53, 5.0, 37], "900 K": [0.04, 0.39, 3.8, 31]}, "second": {"300 K": [0.053, 0.52, 4.6, 29], "600 K": [0.037, 0.37, 3.4, 24], "900 K": [0.027, 0.27, 2.6, 20]}, "third": {"300 K": [0.031, 0.31, 2.8, 16], "600 K": [0.022, 0.22, 2.0, 14], "900 K": [0.016, 0.16, 1.5, 12]}}, "undoped_seebeck_coefficient_microvolt_per_K": {"900 K": -85}, "undoped_seebeck_coefficient_with_scattering_by_density_of_states_microvolt_per_K": {"900 K": -407}, "undoped_seebeck_coefficient_by_axis_microvolt_per_K": {"best conducting": {"900 K": 80}, "second": {"900 K": -178}, "third": {"900 K": -302}}, "undoped_conductivity_over_relaxation_time_1e18_per_ohm_m_s": {"900 K": 0.0042}, "undoped_conductivity_over_relaxation_time_by_axis_1e18_per_ohm_m_s": {"best conducting": {"900 K": 0.006}, "second": {"900 K": 0.0036}, "third": {"900 K": 0.003}}, "undoped_carriers_of_each_sign_per_cm3": {"900 K": 8.5e+16}, "fermi_level_above_the_conduction_band_bottom_eV": {"300 K": [-0.08, -0.02, 0.07, 0.2], "600 K": [-0.24, -0.11, 0.01, 0.18], "900 K": [-0.43, -0.26, -0.07, 0.14]}, "conductivity_mass_in_electron_masses": {"300 K": [0.54, 0.55, 0.62, 0.97], "600 K": [0.75, 0.76, 0.81, 1.1], "900 K": [1.0, 1.0, 1.1, 1.4]}, "seebeck_mass_in_electron_masses": {"300 K": [0.94, 0.96, 1.2, 2.3], "600 K": [1.5, 1.5, 1.7, 2.1], "900 K": [1.9, 1.9, 1.9, 2.1]}, "highest_power_factor_over_relaxation_time_1e10_W_per_m_K2_s": {"300 K": 14, "600 K": 34, "900 K": 49}, "doping_at_that_power_factor_per_cm3": {"300 K": 5e+20, "600 K": 6e+20, "900 K": 9e+20}, "seebeck_coefficient_at_that_power_factor_microvolt_per_K": {"300 K": -90, "600 K": -141, "900 K": -164}, "with_a_coefficient_of_at_least_100_microvolt_per_K": {"highest_power_factor_over_relaxation_time_1e10_W_per_m_K2_s": {"300 K": 14}, "doping_at_that_power_factor_per_cm3": {"300 K": 4e+20}, "seebeck_coefficient_at_that_power_factor_microvolt_per_K": {"300 K": -100}}, "gap_of_these_bands_eV": 1.31}, "ground_state": {"method": "r²SCAN", "program": "dft", "energy_above_hull_meV_per_atom": 0, "magnetic_order": "none"}, "notes_on_the_results": {"notes": ["The undoped crystal's own electrons and holes change the coefficient by 10 μV/K or more up to 10¹⁸ per cm³ at 900 K, and the second set's often at heavier doping and lower temperature too. Those values hang on the gap, and on giving electrons and holes the same relaxation time. r²SCAN usually makes a gap too narrow. HSE06 gives these bands a gap of 1.92 eV.", "The bands have a gap of 1.31 eV, against a gap of 1.31 eV without spin–orbit coupling.", "Within 0.3 eV of their bottom, the conduction bands have minima at a point near k = (−0.18, 0.07, 0.37) (2 valleys), at a point near k = (0.11, −0.5, 0.33) (2 valleys, 0.10 eV higher), at Γ (one valley, 0.13 eV higher) and at a point near k = (0.43, 0.38, −0.12) (2 valleys, 0.23 eV higher). Here k is in the reciprocal axes of the conventional cell. Valleys with a barrier of under 15 meV between them count as one.", "The undoped values hang on the gap, and the coefficient above all on the assumption that electrons and holes have the same relaxation time. At 900 K they hold only for a perfect crystal, since a real one's defects can outnumber so few carriers. At 300 and 600 K the gap is too wide for the sums to give them.", "The highest power factor is sought among the dopings of 10¹⁷ to 10²¹ per cm³ that give the coefficient the carriers' own sign, and leave the Fermi level within 0.5 eV of the gap. At 300 K its coefficient is under 100 μV/K in size, so the carriers' own conduction of heat would leave a poor thermoelectric."], "on_the_method": {"known_error": "In our only tests with gaps over 1 eV in r²SCAN, on three oxides and TiCoSb, whose gaps reach 2.2 eV, it fell short of all 14 measured coefficients, typically by a third."}}, "run_times": {"this_property": ["r²SCAN+SOC single point with band energies, 3 runs (15 atoms, 45 k-points): from 27 s (bands at 91 k-points) to 1.7 min (bands at 306 k-points) on 16 vCPUs (AMD EPYC), summing to 3.3 min.", "BoltzTraP2, band interpolation and Boltzmann transport (15 atoms, 13 bands, 628 irreducible k-points): 9 s on 4 vCPUs (Intel Xeon).", "BoltzTraP2, band interpolation and search for valleys (15 atoms, 13 bands, 628 irreducible k-points): 6 s on 4 vCPUs (Intel Xeon).", "Together these used 54 vCPU-minutes."]}}